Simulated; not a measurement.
{"formula": "K2Ta4O11", "space_group": "R-3c", "property": "phonon spectrum", "method": {"name": "harmonic phonons by finite displacements in r²SCAN", "program": "The DFT code for the forces and phonopy 4.13 for the interpolation, with our own scripts for the force constants and sums", "known_error": "In our tests of r²SCAN on insulators without moments, the highest optical frequency at Γ, without any longitudinal shift, was typically 1.3% from the measured one (91 crystals) and the entropy at 298 K 1.2% (62), with nine in ten within about 6 and 4%, but one soft polar mode was 30% too low."}, "notes": ["The force constants are from frozen waves at 4 distinct wavevectors, on a superlattice that is at least 12 Å across.", "The LO–TO splitting is from Born charges and ε∞ found by perturbation theory with r²SCAN.", "The sums over the modes are given whether or not the crystal survives to each temperature, and leave out anharmonicity and thermal expansion.", "An instability between the calculated wavevectors could be missed, as could a weak one to a uniform strain.", "The Debye temperature is that of a Debye spectrum with the same mean frequency, and can lie far from the usual one, which rests on the sound waves.", "The dispersion's lines are in the reciprocal axes of the conventional cell, and run from Γ up to the wave that doubles the primitive cell. A point with * is interpolated, which is least sure for the lowest branches, and can make a real mode imaginary. At ζ = 0 the longitudinal modes have their shift for that direction. Only the lowest and the highest modes are listed, and … stands for the rest.", "Wavevectors q are in the reciprocal axes of the conventional cell.", "The values leave out spin–orbit coupling.", "The remaining notes are on the crystal's structure and ground state.", "In a wide-gap oxide of Ti, V, Nb, Ta, Mo or W, the gap in r²SCAN is typically 0 to 15% below the measured edge of absorption, by our tests.", "With spin–orbit coupling a gap in r²SCAN is usually too narrow, so it needn't be nearer the real one than the gap without."], "caution": "The crystal's structure or ground state is in some doubt; see the notes after the results.", "structure": {"cell": {"a": 6.284, "c": 36.95}, "sites": [["K", "12c", 0, 0, 0.174], ["Ta", "6b", 0, 0, 0], ["Ta", "18e", 0.3653, 0, 0.25], ["O", "12c", 0, 0, 0.0936], ["O", "18e", 0.7551, 0, 0.25], ["O", "36f", 0.0387, 0.2717, 0.5316]], "relaxed_in": "r²SCAN", "starting_structure": "a calculated one from the Materials Project"}, "values": {"has_imaginary_modes": false, "highest_frequency_cm-1": 900, "optical_frequencies_at_gamma_cm-1": [63, 63, 80, 80, 109, 109, 111, 113, 119, 120, 125, 125, 138, 140, 140, 151, 155, 162, 165, 165, 173, 173, 187, 187, 188, 188, 196, 196, 210, 210, 213, 213, 224, 224, 227, 241, 243, 245, 245, 253, 253, 255, 264, 264, 270, 315, 315, 330, 330, 331, 338, 343, 343, 344, 345, 347, 347, 365, 400, 400, 411, 411, 415, 419, 419, 420, 429, 429, 468, 468, 473, 474, 479, 479, 483, 516, 516, 524, 525, 525, 557, 557, 573, 575, 617, 617, 629, 629, 652, 652, 668, 668, 831, 849, 849, 851, 851, 890, 900], "frequencies_at_zone_boundary_cm-1": {"q = (0, 1/2, 1)": [32, 43, 62, 64, 72, 88, 93, 106, 107, 114, 118, 119, 121, 123, 131, 132, 142, 144, 146, 152, 155, 156, 163, 165, 173, 175, 177, 178, 182, 189, 196, 200, 209, 216, 219, 226, 229, 232, 234, 241, 246, 250, 271, 272, 274, 281, 289, 295, 297, 297, 314, 315, 322, 323, 326, 338, 346, 348, 348, 366, 372, 390, 410, 414, 416, 434, 435, 444, 446, 449, 451, 465, 476, 477, 479, 487, 492, 496, 502, 508, 527, 551, 564, 576, 586, 588, 612, 627, 633, 642, 649, 658, 675, 677, 785, 796, 814, 820, 829, 853, 885, 895], "q = (1/2, 0, 1/2)": [36, 36, 87, 87, 89, 89, 95, 95, 103, 103, 114, 114, 120, 120, 133, 133, 141, 141, 146, 146, 157, 157, 168, 168, 172, 172, 181, 181, 186, 186, 198, 198, 221, 221, 229, 229, 231, 231, 239, 239, 251, 251, 266, 266, 277, 277, 292, 292, 304, 304, 310, 310, 323, 323, 331, 331, 352, 352, 357, 357, 378, 378, 408, 408, 425, 425, 432, 432, 450, 450, 461, 461, 472, 472, 489, 489, 496, 496, 510, 510, 537, 537, 566, 566, 586, 586, 617, 617, 639, 639, 654, 654, 676, 676, 789, 789, 816, 816, 842, 842, 891, 891], "q = (0, 0, 3/2)": [45, 45, 45, 45, 88, 88, 100, 100, 100, 100, 114, 114, 126, 126, 133, 133, 133, 133, 155, 155, 165, 165, 165, 165, 188, 188, 188, 188, 205, 205, 205, 205, 211, 211, 226, 226, 229, 229, 229, 229, 247, 247, 265, 265, 265, 265, 265, 265, 327, 327, 327, 327, 335, 335, 337, 337, 337, 337, 355, 355, 404, 404, 404, 404, 414, 414, 427, 427, 427, 427, 473, 473, 476, 476, 476, 476, 477, 477, 521, 521, 538, 538, 538, 538, 573, 573, 625, 625, 625, 625, 661, 661, 661, 661, 823, 823, 850, 850, 850, 850, 895, 895]}, "dispersion_cm-1": {"(ζ, 0, 0)": {"ζ = 0": [0, 0, 0, 63, 63, 80, 82, 109, 109, 111, 113, 119, 120, 125, 138, 140, 140, 140, 151, 155, "…", 849, 851, 851, 855, 890, 900], "ζ = 3/4*": [51, 51, 67, 68, 83, 93, 94, 100, 100, 110, 113, 119, 122, 130, 131, "…", 838, 850, 854, 891, 893], "ζ = 3/2": [31, 42, 62, 64, 72, 89, 93, 106, 106, 114, 118, 119, 121, 123, 131, "…", 820, 829, 853, 885, 895]}, "(ζ, ζ, 0)": {"ζ = 0": [0, 0, 0, 63, 63, 80, 82, 109, 109, 111, 113, 119, 120, 125, 138, 140, 140, 140, 151, 155, "…", 849, 851, 851, 855, 890, 900], "ζ = 1/3*": [34, 36, 42, 44, 67, 81, 85, 99, 100, 107, 108, 118, 122, 122, 133, "…", 802, 840, 840, 890, 891], "ζ = 1/2": [32, 43, 62, 64, 72, 89, 93, 106, 107, 114, 118, 119, 121, 123, 131, "…", 820, 829, 853, 885, 895]}, "(0, 0, ζ)": {"ζ = 0": [0, 0, 0, 63, 63, 80, 80, 109, 109, 111, 119, 120, 125, 125, 127, 138, 140, 140, 151, 155, 165, 165, 173, 173, "…", 831, 849, 849, 851, 851, 890, 900], "ζ = 3/4*": [25, 25, 46, 58, 58, 88, 88, 107, 107, 112, 115, 120, 126, 127, 127, 127, 139, 139, 153, 155, 164, 164, "…", 829, 849, 849, 851, 851, 891, 899], "ζ = 3/2": [45, 45, 45, 45, 88, 88, 100, 100, 100, 100, 114, 114, 126, 126, 133, 133, 133, 133, 155, 155, 165, 165, 165, 165, 188, 188, 188, 188, 205, 205, 205, 205, 211, 211, 226, 226, 229, 229, 229, 229, 247, 247, 265, 265, 265, 265, 265, 265, "…", 625, 625, 625, 625, 661, 661, 661, 661, 823, 823, 850, 850, 850, 850, 895, 895]}}, "density_of_states": {"bin_width_cm-1": 50, "percent_of_modes": [2, 6, 12, 10, 11, 6, 9, 5, 7, 8, 5, 4, 4, 3, 0, 2, 4, 3, 0]}, "mean_frequency_cm-1": 357, "mean_frequency_by_element_cm-1": {"K": 162, "Ta": 176, "O": 459}, "debye_temperature_of_the_mean_frequency_K": 685, "widest_gap_cm-1": 47, "branch_groups": [{"branches": 94, "range_cm-1": [0, 700], "kinetic_energy_percent": {"O": 62, "Ta": 25, "K": 13}}, {"branches": 6, "range_cm-1": [747, 856], "kinetic_energy_percent": {"O": 98}}, {"branches": 2, "range_cm-1": [885, 900], "kinetic_energy_percent": {"O": 99}}], "zero_point_energy_meV_per_atom": 66.4, "vibrational_free_energy_meV_per_atom": {"50 K": 66, "100 K": 64, "200 K": 55, "298 K": 38, "600 K": -51, "1000 K": -224}, "vibrational_entropy_J_per_K_mol_atoms": {"50 K": 1.5, "100 K": 5.3, "200 K": 13.4, "298 K": 20.3, "600 K": 35.2, "1000 K": 47.3}, "isochoric_heat_capacity_J_per_K_mol_atoms": {"50 K": 3.1, "100 K": 8.2, "200 K": 15.3, "298 K": 19.1, "600 K": 23.1, "1000 K": 24.2}, "isochoric_specific_heat_at_298_K_J_per_g_K": 0.331, "mean_on_site_force_constant_N_per_m": {"K": 65, "Ta": 474, "O": 236}, "rms_displacement_along_one_axis_at_298_K_Å": {"K": 0.098, "Ta": 0.067, "O": 0.082}, "rms_displacement_along_one_axis_at_0_K_Å": {"K": 0.054, "Ta": 0.028, "O": 0.054}, "rms_displacement_by_axis_at_298_K_Å": {"K": {"c": 0.109, "perpendicular to c": 0.091}, "Ta": {"c": 0.054, "perpendicular to c": 0.072}, "O": {"c": 0.076, "perpendicular to c": 0.085}}}, "ground_state": {"method": "r²SCAN", "program": "dft", "energy_above_hull_meV_per_atom": 0, "magnetic_order": "none"}, "notes_on_the_results": {"notes": ["The optical frequencies at Γ are without the shift of the longitudinal modes, which takes none above the highest.", "The zone's boundary is listed only where a wave doubles the cell. The softest mode there has 84% of its kinetic energy on Ta and 16% on O, and moves the atoms mostly perpendicular to c. O moves furthest.", "The remaining notes are on the crystal's structure and ground state.", "The ground state's band edges weren't searched for again with spin–orbit coupling, so its gap with that may be too wide."]}, "run_times": {"this_property": ["r²SCAN single point (34 atoms, 32 k-points): 23 s on 4 vCPUs (AMD EPYC).", "r²SCAN single point, 83 runs: from 13 s (34 atoms, 32 k-points) to 33 s (68 atoms, 16 k-points) on 16 vCPUs (AMD EPYC), summing to 32 min.", "r²SCAN DFPT permittivity and Born charges with their ground state (34 atoms, 32 k-points, further k-points of its own for the field's response): 21 s on 16 vCPUs (AMD EPYC).", "phonopy, phonon spectrum and thermal properties from given force constants (34 atoms): 25 s on 4 vCPUs (Intel Xeon).", "phonopy, phonon density of states from given force constants (34 atoms): 8 s on 4 vCPUs (Intel Xeon).", "phonopy, phonon dispersion from given force constants (34 atoms): 2 s on 4 vCPUs (Intel Xeon).", "Together these used 8.7 vCPU-hours."]}}